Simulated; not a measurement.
{"material": "amorphous Ti₀.₈Ga₀.₂O₁.₉ on 4H-SiC", "family": "amorphous insulators on GaN and silicon carbide", "design": {"channel": "4H-SiC", "host": "Ti", "guest": "Ga", "share": 0.2, "nitrogen": 0}, "what": "one periodic stack of partly crystallised Ti₀.₈Ga₀.₂O₁.₉ and 4H-SiC(0001), with two interfaces", "formula": "Ga6Ti24C120H24O69Si120", "method": "Quenched from the melt with the learned potential PET-MAD, and partly relaxed in r²SCAN with the channel's inner planes held. The barriers use this stack's line-up, HSE06 edges for the channel, and dielectric-dependent PBE0 edges for the vibrating glass. The channel is two mirrored halves, whose backs are capped with hydrogen and face each other across a gap.", "check_against_measurements": {"summary": "Barriers for holes were compared with 18 photoemission values from three groups, mostly of simple oxides on GaN. A change of insulator within one group's values was 0.63 eV off, against 1.03 eV for predicting no change, but among the metal oxides alone it was hardly better than predicting no change. Barriers for electrons failed the same check (1.6 eV off, no better than no change), and oxynitrides, the interface's own dipole and the other properties are unchecked.", "properties": {"barrier for holes": {"bar": "missed, with an error in a change of 0.63 eV, where 0.5 was allowed and predicting no change gives 1.03", "least_change_taken_as_resolved": "0.65 eV"}}, "failed": {"barrier for electrons": "an error in a change of 1.63 eV, against a bar of 0.50 and 1.60 for predicting no change"}}, "known_limit": "Against 12 measured cases on GaN and SiC, ten of this method's conduction edges were within about 0.8 eV, as often high as low. MgO's was about 3 eV too low, and that of an oxide of Al and Ti 1.5 eV too high. So a change in the barrier for electrons between insulators was no better than predicting none.", "caveats": ["By our own rule, a cell is partly crystallised if its cations' strongest Bragg peak is over half a perfect crystal's. Glassy ones have 0.15 to 0.4 of it, and some lie between.", "The hybrid's gaps of these glasses can miss those of real films by about 2 eV either way. Silica's is 9.9 eV against a measured 8.9 (Afanas'ev and Stesmans, 2000), and MgO's barriers on GaN are 2.3 eV for holes and 0.1 for electrons, against a measured 1.2 and 2.8 (Supardan and colleagues, 2019)."], "quench_ps": 13.8, "partly_crystallised": true, "strongest_bragg_peak_of_the_cations": 0.539, "barriers_ev": {"electrons": -0.138, "holes": 1.833}, "r2scan_gap_at_one_k_point_ev": 1.398, "largest_force_left_ev_angstrom": 0.078, "structure_from_learned_potential": {"lattice_angstrom": [[9.228, 5.328, 0.0], [-9.228, 5.328, 0.0], [0.0, 0.0, 42.388]], "sites_fractional": [["Si", 0.9992, 0.5062, 0.6463], ["Si", 0.164, 0.8371, 0.6472], ["Si", 0.9938, 0.0014, 0.6478], ["Si", 0.1652, 0.3405, 0.6457], ["Si", 0.3314, 0.6719, 0.6459], ["Si", 0.3353, 0.1731, 0.6479], ["Si", 0.4955, 0.4996, 0.6464], ["Si", 0.6646, 0.8359, 0.6461], ["Si", 0.4988, 0.0027, 0.6456], ["Si", 0.6637, 0.3339, 0.6468], ["Si", 0.8336, 0.6703, 0.6468], ["Si", 0.8327, 0.1694, 0.6455], ["C", 0.165, 0.6713, 0.6312], ["C", 0.331, 0.0038, 0.6325], ["C", 0.165, 0.1698, 0.6338], ["C", 0.3317, 0.5047, 0.6313], ["C", 0.4983, 0.836, 0.6315], ["C", 0.4984, 0.3352, 0.6311], ["C", 0.665, 0.6672, 0.6326], ["C", 0.8317, 0.0022, 0.631], ["C", 0.6656, 0.1681, 0.6314], ["C", 0.8315, 0.5022, 0.6324], ["C", 0.9987, 0.8378, 0.632], ["C", 0.9989, 0.3388, 0.6315], ["Si", 0.1662, 0.6674, 0.587], ["Si", 0.3327, 0.0008, 0.5875], ["Si", 0.1664, 0.1669, 0.5879], ["Si", 0.333, 0.5008, 0.5869], ["Si", 0.4997, 0.8338, 0.587], ["Si", 0.4996, 0.3334, 0.5871], ["Si", 0.6665, 0.6664, 0.5875], ["Si", 0.8331, 0.0002, 0.587], ["Si", 0.6663, 0.1667, 0.5871], ["Si", 0.8329, 0.5004, 0.5874], ["Si", 0.9998, 0.8342, 0.5874], ["Si", 0.9999, 0.3346, 0.5869], ["C", 0.1667, 0.5, 0.5724], ["C", 0.3333, 0.8333, 0.5724], ["C", 0.1667, 1.0, 0.5724], ["C", 0.3333, 0.3333, 0.5724], ["C", 0.5, 0.6667, 0.5724], ["C", 0.5, 0.1667, 0.5724], ["C", 0.6667, 0.5, 0.5724], ["C", 0.8333, 0.8333, 0.5724], ["C", 0.6667, 1.0, 0.5724], ["C", 0.8333, 0.3333, 0.5724], ["C", 0.0, 0.6667, 0.5724], ["C", 0.0, 0.1667, 0.5724], ["Si", 0.1667, 0.5, 0.5277], ["Si", 0.3333, 0.8333, 0.5277], ["Si", 0.1667, 1.0, 0.5277], ["Si", 0.3333, 0.3333, 0.5277], ["Si", 0.5, 0.6667, 0.5277], ["Si", 0.5, 0.1667, 0.5277], ["Si", 0.6667, 0.5, 0.5277], ["Si", 0.8333, 0.8333, 0.5277], ["Si", 0.6667, 1.0, 0.5277], ["Si", 0.8333, 0.3333, 0.5277], ["Si", 0.0, 0.6667, 0.5277], ["Si", 0.0, 0.1667, 0.5277], ["C", 0.1667, 0.6667, 0.5128], ["C", 0.3333, 0.0, 0.5128], ["C", 0.1667, 0.1667, 0.5128], ["C", 0.3333, 0.5, 0.5128], ["C", 0.5, 0.8333, 0.5128], ["C", 0.5, 0.3333, 0.5128], ["C", 0.6667, 0.6667, 0.5128], ["C", 0.8333, 0.0, 0.5128], ["C", 0.6667, 0.1667, 0.5128], ["C", 0.8333, 0.5, 0.5128], ["C", 0.0, 0.8333, 0.5128], ["C", 0.0, 0.3333, 0.5128], ["Si", 0.1667, 0.6667, 0.4683], ["Si", 0.3333, 0.0, 0.4683], ["Si", 0.1667, 0.1667, 0.4683], ["Si", 0.3333, 0.5, 0.4683], ["Si", 0.5, 0.8333, 0.4683], ["Si", 0.5, 0.3333, 0.4683], ["Si", 0.6667, 0.6667, 0.4683], ["Si", 0.8333, 0.0, 0.4683], ["Si", 0.6667, 0.1667, 0.4683], ["Si", 0.8333, 0.5, 0.4683], ["Si", 0.0, 0.8333, 0.4683], ["Si", 0.0, 0.3333, 0.4683], ["C", 1.0, 0.5, 0.4536], ["C", 0.1667, 0.8333, 0.4536], ["C", 0.0, 0.0, 0.4536], ["C", 0.1667, 0.3333, 0.4536], ["C", 0.3333, 0.6667, 0.4536], ["C", 0.3333, 0.1667, 0.4536], ["C", 0.5, 0.5, 0.4536], ["C", 0.6667, 0.8333, 0.4536], ["C", 0.5, 1.0, 0.4536], ["C", 0.6667, 0.3333, 0.4536], ["C", 0.8333, 0.6667, 0.4536], ["C", 0.8333, 0.1667, 0.4536], ["Si", 1.0, 0.5, 0.4089], ["Si", 0.1667, 0.8333, 0.4089], ["Si", 0.0, 0.0, 0.4089], ["Si", 0.1667, 0.3333, 0.4089], ["Si", 0.3333, 0.6667, 0.4089], ["Si", 0.3333, 0.1667, 0.4089], ["Si", 0.5, 0.5, 0.4089], ["Si", 0.6667, 0.8333, 0.4089], ["Si", 0.5, 1.0, 0.4089], ["Si", 0.6667, 0.3333, 0.4089], ["Si", 0.8333, 0.6667, 0.4089], ["Si", 0.8333, 0.1667, 0.4089], ["C", 0.1667, 0.6667, 0.394], ["C", 0.3333, 0.0, 0.394], ["C", 0.1667, 0.1667, 0.394], ["C", 0.3333, 0.5, 0.394], ["C", 0.5, 0.8333, 0.394], ["C", 0.5, 0.3333, 0.394], ["C", 0.6667, 0.6667, 0.394], ["C", 0.8333, 0.0, 0.394], ["C", 0.6667, 0.1667, 0.394], ["C", 0.8333, 0.5, 0.394], ["C", 0.0, 0.8333, 0.394], ["C", 0.0, 0.3333, 0.394], ["H", 0.1667, 0.6667, 0.3688], ["H", 0.3333, 0.0, 0.3688], ["H", 0.1667, 0.1667, 0.3688], ["H", 0.3333, 0.5, 0.3688], ["H", 0.5, 0.8333, 0.3688], ["H", 0.5, 0.3333, 0.3688], ["H", 0.6667, 0.6667, 0.3688], ["H", 0.8333, 0.0, 0.3688], ["H", 0.6667, 0.1667, 0.3688], ["H", 0.8333, 0.5, 0.3688], ["H", 0.0, 0.8333, 0.3688], ["H", 0.0, 0.3333, 0.3688], ["Si", 0.9982, 0.4995, 0.0012], ["Si", 0.1657, 0.8344, 0.0], ["Si", 0.9968, 0.996, 0.9974], ["Si", 0.1662, 0.3334, 0.9994], ["Si", 0.335, 0.6675, 0.0004], ["Si", 0.3335, 0.1648, 0.9991], ["Si", 0.5006, 0.5027, 1.0], ["Si", 0.6651, 0.8344, 0.9996], ["Si", 0.5028, 0.0031, 0.9995], ["Si", 0.6647, 0.335, 0.0001], ["Si", 0.8328, 0.6665, 0.0008], ["Si", 0.8335, 0.1683, 0.0004], ["C", 0.1664, 0.6673, 0.0143], ["C", 0.3338, 0.9993, 0.0145], ["C", 0.1651, 0.1641, 0.0131], ["C", 0.3329, 0.4996, 0.0148], ["C", 0.5003, 0.8358, 0.0151], ["C", 0.4977, 0.3334, 0.0146], ["C", 0.6673, 0.6691, 0.015], ["C", 0.8333, 0.0005, 0.0138], ["C", 0.6676, 0.1695, 0.0149], ["C", 0.8319, 0.4996, 0.0154], ["C", 0.9992, 0.8334, 0.0149], ["C", 0.9998, 0.3337, 0.0152], ["Si", 0.1668, 0.667, 0.0592], ["Si", 0.3334, 0.9998, 0.0591], ["Si", 0.1662, 0.1659, 0.0585], ["Si", 0.3333, 0.4997, 0.0592], ["Si", 0.5002, 0.834, 0.0593], ["Si", 0.4992, 0.3332, 0.0592], ["Si", 0.6668, 0.6673, 0.0594], ["Si", 0.8336, 0.9999, 0.0589], ["Si", 0.6668, 0.1672, 0.0594], ["Si", 0.8329, 0.4997, 0.0597], ["Si", 0.9998, 0.8338, 0.0593], ["Si", 0.9999, 0.3333, 0.0595], ["C", 0.1667, 0.5, 0.0741], ["C", 0.3333, 0.8333, 0.0741], ["C", 0.1667, 1.0, 0.0741], ["C", 0.3333, 0.3333, 0.0741], ["C", 0.5, 0.6667, 0.0741], ["C", 0.5, 0.1667, 0.0741], ["C", 0.6667, 0.5, 0.0741], ["C", 0.8333, 0.8333, 0.0741], ["C", 0.6667, 1.0, 0.0741], ["C", 0.8333, 0.3333, 0.0741], ["C", 0.0, 0.6667, 0.0741], ["C", 0.0, 0.1667, 0.0741], ["Si", 0.1667, 0.5, 0.1188], ["Si", 0.3333, 0.8333, 0.1188], ["Si", 0.1667, 1.0, 0.1188], ["Si", 0.3333, 0.3333, 0.1188], ["Si", 0.5, 0.6667, 0.1188], ["Si", 0.5, 0.1667, 0.1188], ["Si", 0.6667, 0.5, 0.1188], ["Si", 0.8333, 0.8333, 0.1188], ["Si", 0.6667, 1.0, 0.1188], ["Si", 0.8333, 0.3333, 0.1188], ["Si", 0.0, 0.6667, 0.1188], ["Si", 0.0, 0.1667, 0.1188], ["C", 0.1667, 0.6667, 0.1337], ["C", 0.3333, 0.0, 0.1337], ["C", 0.1667, 0.1667, 0.1337], ["C", 0.3333, 0.5, 0.1337], ["C", 0.5, 0.8333, 0.1337], ["C", 0.5, 0.3333, 0.1337], ["C", 0.6667, 0.6667, 0.1337], ["C", 0.8333, 0.0, 0.1337], ["C", 0.6667, 0.1667, 0.1337], ["C", 0.8333, 0.5, 0.1337], ["C", 0.0, 0.8333, 0.1337], ["C", 0.0, 0.3333, 0.1337], ["Si", 0.1667, 0.6667, 0.1782], ["Si", 0.3333, 0.0, 0.1782], ["Si", 0.1667, 0.1667, 0.1782], ["Si", 0.3333, 0.5, 0.1782], ["Si", 0.5, 0.8333, 0.1782], ["Si", 0.5, 0.3333, 0.1782], ["Si", 0.6667, 0.6667, 0.1782], ["Si", 0.8333, 0.0, 0.1782], ["Si", 0.6667, 0.1667, 0.1782], ["Si", 0.8333, 0.5, 0.1782], ["Si", 0.0, 0.8333, 0.1782], ["Si", 0.0, 0.3333, 0.1782], ["C", 1.0, 0.5, 0.1929], ["C", 0.1667, 0.8333, 0.1929], ["C", 0.0, 0.0, 0.1929], ["C", 0.1667, 0.3333, 0.1929], ["C", 0.3333, 0.6667, 0.1929], ["C", 0.3333, 0.1667, 0.1929], ["C", 0.5, 0.5, 0.1929], ["C", 0.6667, 0.8333, 0.1929], ["C", 0.5, 1.0, 0.1929], ["C", 0.6667, 0.3333, 0.1929], ["C", 0.8333, 0.6667, 0.1929], ["C", 0.8333, 0.1667, 0.1929], ["Si", 1.0, 0.5, 0.2376], ["Si", 0.1667, 0.8333, 0.2376], ["Si", 0.0, 0.0, 0.2376], ["Si", 0.1667, 0.3333, 0.2376], ["Si", 0.3333, 0.6667, 0.2376], ["Si", 0.3333, 0.1667, 0.2376], ["Si", 0.5, 0.5, 0.2376], ["Si", 0.6667, 0.8333, 0.2376], ["Si", 0.5, 1.0, 0.2376], ["Si", 0.6667, 0.3333, 0.2376], ["Si", 0.8333, 0.6667, 0.2376], ["Si", 0.8333, 0.1667, 0.2376], ["C", 0.1667, 0.6667, 0.2525], ["C", 0.3333, 0.0, 0.2525], ["C", 0.1667, 0.1667, 0.2525], ["C", 0.3333, 0.5, 0.2525], ["C", 0.5, 0.8333, 0.2525], ["C", 0.5, 0.3333, 0.2525], ["C", 0.6667, 0.6667, 0.2525], ["C", 0.8333, 0.0, 0.2525], ["C", 0.6667, 0.1667, 0.2525], ["C", 0.8333, 0.5, 0.2525], ["C", 0.0, 0.8333, 0.2525], ["C", 0.0, 0.3333, 0.2525], ["H", 0.1667, 0.6667, 0.2777], ["H", 0.3333, 0.0, 0.2777], ["H", 0.1667, 0.1667, 0.2777], ["H", 0.3333, 0.5, 0.2777], ["H", 0.5, 0.8333, 0.2777], ["H", 0.5, 0.3333, 0.2777], ["H", 0.6667, 0.6667, 0.2777], ["H", 0.8333, 0.0, 0.2777], ["H", 0.6667, 0.1667, 0.2777], ["H", 0.8333, 0.5, 0.2777], ["H", 0.0, 0.8333, 0.2777], ["H", 0.0, 0.3333, 0.2777], ["O", 0.9264, 0.3345, 0.8322], ["O", 0.5285, 0.8419, 0.9113], ["Ti", 0.853, 0.7409, 0.7772], ["O", 0.5181, 0.5225, 0.9617], ["Ti", 0.6746, 0.5034, 0.9341], ["O", 0.8658, 0.0472, 0.7408], ["O", 0.3513, 0.6721, 0.9623], ["O", 0.1389, 0.1025, 0.9083], ["O", 0.1857, 0.9057, 0.8497], ["O", 0.6092, 0.237, 0.7468], ["O", 0.6078, 0.6113, 0.9086], ["O", 0.5075, 0.7294, 0.7907], ["Ti", 0.5931, 0.3538, 0.7779], ["O", 0.6558, 0.3229, 0.6845], ["O", 0.6596, 0.1534, 0.9108], ["Ti", 0.9337, 0.5119, 0.8182], ["O", 0.7149, 0.7671, 0.746], ["Ti", 0.4172, 0.6252, 0.8334], ["O", 0.8571, 0.6827, 0.6857], ["Ga", 0.0006, 0.3337, 0.9427], ["O", 0.1548, 0.2036, 0.7329], ["O", 0.8334, 0.5338, 0.9119], ["O", 0.153, 0.8331, 0.9611], ["O", 0.9877, 0.9755, 0.9591], ["O", 0.5165, 0.8653, 0.7385], ["O", 0.3272, 0.4726, 0.7968], ["O", 0.4601, 0.3801, 0.7452], ["O", 0.3578, 0.9056, 0.8005], ["O", 0.9119, 0.6899, 0.8171], ["Ga", 0.0422, 0.0867, 0.7666], ["O", 0.4896, 0.0046, 0.6845], ["O", 0.1553, 0.6638, 0.9133], ["O", 0.014, 0.9061, 0.7666], ["O", 0.5242, 0.0239, 0.9612], ["O", 0.0249, 0.375, 0.9013], ["Ga", 0.4675, 0.0607, 0.7746], ["O", 0.4584, 0.4806, 0.8514], ["O", 0.3236, 0.6806, 0.6845], ["O", 0.5461, 0.0915, 0.8448], ["Ti", 0.9865, 0.2075, 0.7139], ["Ti", 0.1044, 0.3799, 0.8118], ["O", 0.163, 0.3527, 0.685], ["Ti", 0.3667, 0.9182, 0.8415], ["Ti", 0.4444, 0.4531, 0.8916], ["O", 0.9929, 0.4946, 0.9621], ["Ti", 0.338, 0.3473, 0.7137], ["O", 0.5195, 0.3403, 0.9103], ["O", 0.3658, 0.0283, 0.9078], ["O", 0.851, 0.1789, 0.6837], ["O", 0.3511, 0.1894, 0.6874], ["Ti", 0.7737, 0.8964, 0.843], ["O", 0.8275, 0.0199, 0.9088], ["Ga", 0.8082, 0.8827, 0.7111], ["O", 0.6533, 0.3413, 0.9614], ["O", 0.6622, 0.8367, 0.684], ["O", 0.1546, 0.3349, 0.9613], ["O", 0.7927, 0.8801, 0.8], ["O", 0.1572, 0.83, 0.6862], ["O", 0.3403, 0.1498, 0.9606], ["O", 0.0752, 0.5254, 0.7936], ["O", 0.9765, 0.0006, 0.6867], ["O", 0.0234, 0.37, 0.7338], ["Ti", 0.0126, 0.7742, 0.8593], ["O", 0.8997, 0.6395, 0.7472], ["O", 0.3354, 0.5373, 0.9048], ["Ti", 0.4848, 0.6839, 0.9336], ["O", 0.211, 0.4688, 0.8474], ["O", 0.4455, 0.2063, 0.7953], ["O", 0.4688, 0.4782, 0.6842], ["O", 0.6526, 0.0582, 0.7877], ["O", 0.3308, 0.5169, 0.7334], ["Ti", 0.6532, 0.8902, 0.7704], ["O", 0.6321, 0.5519, 0.7854], ["Ti", 0.9622, 0.9647, 0.9133], ["Ti", 0.1797, 0.5283, 0.7157], ["O", 0.5947, 0.755, 0.8497], ["O", 0.0602, 0.2032, 0.7984], ["O", 0.908, 0.8765, 0.8665], ["O", 0.0231, 0.5981, 0.8581], ["Ti", 0.468, 0.5524, 0.7686], ["O", 0.7845, 0.0674, 0.8449], ["O", 0.6545, 0.8372, 0.9609], ["O", 0.0268, 0.817, 0.9079], ["O", 0.8331, 0.6513, 0.9621], ["Ti", 0.7179, 0.1721, 0.8253], ["O", 0.3433, 0.7383, 0.8512], ["O", 0.0101, 0.5266, 0.6858], ["O", 0.7405, 0.3679, 0.8062], ["Ga", 0.513, 0.1758, 0.7084], ["Ti", 0.5142, 0.166, 0.9291], ["Ti", 0.003, 0.657, 0.9328], ["O", 0.1838, 0.6876, 0.7325], ["Ti", 0.6733, 0.0072, 0.9298], ["O", 0.3686, 0.0066, 0.7355], ["Ti", 0.3685, 0.8517, 0.7165], ["Ti", 0.9994, 0.6741, 0.7103], ["O", 0.8381, 0.1748, 0.9613], ["Ti", 0.1541, 0.5381, 0.884], ["Ga", 0.2117, 0.9978, 0.9325]]}, "structure_after_r2scan": {"lattice_angstrom": [[9.228, 5.328, 0.0], [-9.228, 5.328, 0.0], [0.0, 0.0, 42.388]], "sites_fractional": [["Si", 0.0003, 0.5031, 0.6461], ["Si", 0.165, 0.8344, 0.6468], ["Si", 0.9947, 0.9997, 0.6478], ["Si", 0.1667, 0.3379, 0.6458], ["Si", 0.3329, 0.669, 0.6458], ["Si", 0.3368, 0.1699, 0.6476], ["Si", 0.4961, 0.4967, 0.6464], ["Si", 0.6645, 0.8327, 0.6458], ["Si", 0.5001, 0.9994, 0.6453], ["Si", 0.6642, 0.3314, 0.6469], ["Si", 0.8343, 0.6684, 0.6466], ["Si", 0.8331, 0.1665, 0.646], ["C", 0.1659, 0.6687, 0.6313], ["C", 0.3323, 0.0012, 0.6325], ["C", 0.1661, 0.1675, 0.6339], ["C", 0.3326, 0.5023, 0.6313], ["C", 0.499, 0.8335, 0.6312], ["C", 0.4995, 0.3331, 0.6311], ["C", 0.6656, 0.6646, 0.6323], ["C", 0.832, 0.0001, 0.6311], ["C", 0.6667, 0.1663, 0.6316], ["C", 0.8325, 0.5006, 0.6327], ["C", 0.9996, 0.8359, 0.6321], ["C", 0.9995, 0.3359, 0.6318], ["Si", 0.1664, 0.667, 0.587], ["Si", 0.3329, 0.0003, 0.5874], ["Si", 0.1666, 0.1665, 0.5879], ["Si", 0.3332, 0.5005, 0.587], ["Si", 0.4999, 0.8333, 0.5869], ["Si", 0.4998, 0.3331, 0.5871], ["Si", 0.6665, 0.6657, 0.5874], ["Si", 0.8331, 0.9999, 0.587], ["Si", 0.6666, 0.1663, 0.5871], ["Si", 0.8329, 0.5001, 0.5875], ["Si", 0.9999, 0.834, 0.5873], ["Si", 1.0, 0.3341, 0.5871], ["C", 0.1667, 0.5, 0.5724], ["C", 0.3333, 0.8333, 0.5724], ["C", 0.1667, 1.0, 0.5724], ["C", 0.3333, 0.3333, 0.5724], ["C", 0.5, 0.6667, 0.5724], ["C", 0.5, 0.1667, 0.5724], ["C", 0.6667, 0.5, 0.5724], ["C", 0.8333, 0.8333, 0.5724], ["C", 0.6667, 1.0, 0.5724], ["C", 0.8333, 0.3333, 0.5724], ["C", 0.0, 0.6667, 0.5724], ["C", 0.0, 0.1667, 0.5724], ["Si", 0.1667, 0.5, 0.5277], ["Si", 0.3333, 0.8333, 0.5277], ["Si", 0.1667, 1.0, 0.5277], ["Si", 0.3333, 0.3333, 0.5277], ["Si", 0.5, 0.6667, 0.5277], ["Si", 0.5, 0.1667, 0.5277], ["Si", 0.6667, 0.5, 0.5277], ["Si", 0.8333, 0.8333, 0.5277], ["Si", 0.6667, 1.0, 0.5277], ["Si", 0.8333, 0.3333, 0.5277], ["Si", 0.0, 0.6667, 0.5277], ["Si", 0.0, 0.1667, 0.5277], ["C", 0.1667, 0.6667, 0.5128], ["C", 0.3333, 0.0, 0.5128], ["C", 0.1667, 0.1667, 0.5128], ["C", 0.3333, 0.5, 0.5128], ["C", 0.5, 0.8333, 0.5128], ["C", 0.5, 0.3333, 0.5128], ["C", 0.6667, 0.6667, 0.5128], ["C", 0.8333, 0.0, 0.5128], ["C", 0.6667, 0.1667, 0.5128], ["C", 0.8333, 0.5, 0.5128], ["C", 0.0, 0.8333, 0.5128], ["C", 0.0, 0.3333, 0.5128], ["Si", 0.1667, 0.6667, 0.4683], ["Si", 0.3333, 0.0, 0.4683], ["Si", 0.1667, 0.1667, 0.4683], ["Si", 0.3333, 0.5, 0.4683], ["Si", 0.5, 0.8333, 0.4683], ["Si", 0.5, 0.3333, 0.4683], ["Si", 0.6667, 0.6667, 0.4683], ["Si", 0.8333, 0.0, 0.4683], ["Si", 0.6667, 0.1667, 0.4683], ["Si", 0.8333, 0.5, 0.4683], ["Si", 0.0, 0.8333, 0.4683], ["Si", 0.0, 0.3333, 0.4683], ["C", 1.0, 0.5, 0.4536], ["C", 0.1667, 0.8333, 0.4536], ["C", 0.0, 0.0, 0.4536], ["C", 0.1667, 0.3333, 0.4536], ["C", 0.3333, 0.6667, 0.4536], ["C", 0.3333, 0.1667, 0.4536], ["C", 0.5, 0.5, 0.4536], ["C", 0.6667, 0.8333, 0.4536], ["C", 0.5, 1.0, 0.4536], ["C", 0.6667, 0.3333, 0.4536], ["C", 0.8333, 0.6667, 0.4536], ["C", 0.8333, 0.1667, 0.4536], ["Si", 1.0, 0.5, 0.4089], ["Si", 0.1667, 0.8333, 0.4089], ["Si", 0.0, 0.0, 0.4089], ["Si", 0.1667, 0.3333, 0.4089], ["Si", 0.3333, 0.6667, 0.4089], ["Si", 0.3333, 0.1667, 0.4089], ["Si", 0.5, 0.5, 0.4089], ["Si", 0.6667, 0.8333, 0.4089], ["Si", 0.5, 1.0, 0.4089], ["Si", 0.6667, 0.3333, 0.4089], ["Si", 0.8333, 0.6667, 0.4089], ["Si", 0.8333, 0.1667, 0.4089], ["C", 0.1667, 0.6667, 0.394], ["C", 0.3333, 0.0, 0.394], ["C", 0.1667, 0.1667, 0.394], ["C", 0.3333, 0.5, 0.394], ["C", 0.5, 0.8333, 0.394], ["C", 0.5, 0.3333, 0.394], ["C", 0.6667, 0.6667, 0.394], ["C", 0.8333, 0.0, 0.394], ["C", 0.6667, 0.1667, 0.394], ["C", 0.8333, 0.5, 0.394], ["C", 0.0, 0.8333, 0.394], ["C", 0.0, 0.3333, 0.394], ["H", 0.1667, 0.6667, 0.3688], ["H", 0.3333, 0.0, 0.3688], ["H", 0.1667, 0.1667, 0.3688], ["H", 0.3333, 0.5, 0.3688], ["H", 0.5, 0.8333, 0.3688], ["H", 0.5, 0.3333, 0.3688], ["H", 0.6667, 0.6667, 0.3688], ["H", 0.8333, 0.0, 0.3688], ["H", 0.6667, 0.1667, 0.3688], ["H", 0.8333, 0.5, 0.3688], ["H", 0.0, 0.8333, 0.3688], ["H", 0.0, 0.3333, 0.3688], ["Si", 0.9991, 0.4974, 0.0015], ["Si", 0.1668, 0.8325, 0.0003], ["Si", 0.9978, 0.9944, 0.9978], ["Si", 0.1671, 0.3318, 0.9996], ["Si", 0.3356, 0.6656, 0.0006], ["Si", 0.3342, 0.1633, 0.999], ["Si", 0.5018, 0.5015, 0.0], ["Si", 0.6659, 0.8328, 0.0], ["Si", 0.5039, 0.0017, 0.9997], ["Si", 0.6658, 0.3336, 0.0004], ["Si", 0.8343, 0.6652, 0.0011], ["Si", 0.8338, 0.1661, 0.0006], ["C", 0.1672, 0.6655, 0.0143], ["C", 0.3348, 0.998, 0.0144], ["C", 0.1661, 0.163, 0.0131], ["C", 0.3339, 0.4982, 0.0148], ["C", 0.5008, 0.8342, 0.015], ["C", 0.4985, 0.3323, 0.0144], ["C", 0.6686, 0.6677, 0.0149], ["C", 0.8339, 0.9989, 0.0139], ["C", 0.6684, 0.1682, 0.0149], ["C", 0.8331, 0.4984, 0.0155], ["C", 0.0004, 0.8321, 0.0149], ["C", 0.0003, 0.3319, 0.0153], ["Si", 0.1669, 0.6666, 0.0593], ["Si", 0.3336, 0.9995, 0.0591], ["Si", 0.1664, 0.1656, 0.0585], ["Si", 0.3335, 0.4993, 0.0592], ["Si", 0.5001, 0.8337, 0.0593], ["Si", 0.4992, 0.333, 0.0591], ["Si", 0.667, 0.6671, 0.0594], ["Si", 0.8336, 0.9996, 0.0589], ["Si", 0.667, 0.1671, 0.0594], ["Si", 0.833, 0.4994, 0.0597], ["Si", 0.9999, 0.8334, 0.0593], ["Si", 0.9998, 0.3329, 0.0596], ["C", 0.1667, 0.5, 0.0741], ["C", 0.3333, 0.8333, 0.0741], ["C", 0.1667, 1.0, 0.0741], ["C", 0.3333, 0.3333, 0.0741], ["C", 0.5, 0.6667, 0.0741], ["C", 0.5, 0.1667, 0.0741], ["C", 0.6667, 0.5, 0.0741], ["C", 0.8333, 0.8333, 0.0741], ["C", 0.6667, 1.0, 0.0741], ["C", 0.8333, 0.3333, 0.0741], ["C", 0.0, 0.6667, 0.0741], ["C", 0.0, 0.1667, 0.0741], ["Si", 0.1667, 0.5, 0.1188], ["Si", 0.3333, 0.8333, 0.1188], ["Si", 0.1667, 1.0, 0.1188], ["Si", 0.3333, 0.3333, 0.1188], ["Si", 0.5, 0.6667, 0.1188], ["Si", 0.5, 0.1667, 0.1188], ["Si", 0.6667, 0.5, 0.1188], ["Si", 0.8333, 0.8333, 0.1188], ["Si", 0.6667, 1.0, 0.1188], ["Si", 0.8333, 0.3333, 0.1188], ["Si", 0.0, 0.6667, 0.1188], ["Si", 0.0, 0.1667, 0.1188], ["C", 0.1667, 0.6667, 0.1337], ["C", 0.3333, 0.0, 0.1337], ["C", 0.1667, 0.1667, 0.1337], ["C", 0.3333, 0.5, 0.1337], ["C", 0.5, 0.8333, 0.1337], ["C", 0.5, 0.3333, 0.1337], ["C", 0.6667, 0.6667, 0.1337], ["C", 0.8333, 0.0, 0.1337], ["C", 0.6667, 0.1667, 0.1337], ["C", 0.8333, 0.5, 0.1337], ["C", 0.0, 0.8333, 0.1337], ["C", 0.0, 0.3333, 0.1337], ["Si", 0.1667, 0.6667, 0.1782], ["Si", 0.3333, 0.0, 0.1782], ["Si", 0.1667, 0.1667, 0.1782], ["Si", 0.3333, 0.5, 0.1782], ["Si", 0.5, 0.8333, 0.1782], ["Si", 0.5, 0.3333, 0.1782], ["Si", 0.6667, 0.6667, 0.1782], ["Si", 0.8333, 0.0, 0.1782], ["Si", 0.6667, 0.1667, 0.1782], ["Si", 0.8333, 0.5, 0.1782], ["Si", 0.0, 0.8333, 0.1782], ["Si", 0.0, 0.3333, 0.1782], ["C", 1.0, 0.5, 0.1929], ["C", 0.1667, 0.8333, 0.1929], ["C", 0.0, 0.0, 0.1929], ["C", 0.1667, 0.3333, 0.1929], ["C", 0.3333, 0.6667, 0.1929], ["C", 0.3333, 0.1667, 0.1929], ["C", 0.5, 0.5, 0.1929], ["C", 0.6667, 0.8333, 0.1929], ["C", 0.5, 1.0, 0.1929], ["C", 0.6667, 0.3333, 0.1929], ["C", 0.8333, 0.6667, 0.1929], ["C", 0.8333, 0.1667, 0.1929], ["Si", 1.0, 0.5, 0.2376], ["Si", 0.1667, 0.8333, 0.2376], ["Si", 0.0, 0.0, 0.2376], ["Si", 0.1667, 0.3333, 0.2376], ["Si", 0.3333, 0.6667, 0.2376], ["Si", 0.3333, 0.1667, 0.2376], ["Si", 0.5, 0.5, 0.2376], ["Si", 0.6667, 0.8333, 0.2376], ["Si", 0.5, 1.0, 0.2376], ["Si", 0.6667, 0.3333, 0.2376], ["Si", 0.8333, 0.6667, 0.2376], ["Si", 0.8333, 0.1667, 0.2376], ["C", 0.1667, 0.6667, 0.2525], ["C", 0.3333, 0.0, 0.2525], ["C", 0.1667, 0.1667, 0.2525], ["C", 0.3333, 0.5, 0.2525], ["C", 0.5, 0.8333, 0.2525], ["C", 0.5, 0.3333, 0.2525], ["C", 0.6667, 0.6667, 0.2525], ["C", 0.8333, 0.0, 0.2525], ["C", 0.6667, 0.1667, 0.2525], ["C", 0.8333, 0.5, 0.2525], ["C", 0.0, 0.8333, 0.2525], ["C", 0.0, 0.3333, 0.2525], ["H", 0.1667, 0.6667, 0.2777], ["H", 0.3333, 0.0, 0.2777], ["H", 0.1667, 0.1667, 0.2777], ["H", 0.3333, 0.5, 0.2777], ["H", 0.5, 0.8333, 0.2777], ["H", 0.5, 0.3333, 0.2777], ["H", 0.6667, 0.6667, 0.2777], ["H", 0.8333, 0.0, 0.2777], ["H", 0.6667, 0.1667, 0.2777], ["H", 0.8333, 0.5, 0.2777], ["H", 0.0, 0.8333, 0.2777], ["H", 0.0, 0.3333, 0.2777], ["O", 0.9377, 0.3268, 0.8322], ["O", 0.5293, 0.8361, 0.9116], ["Ti", 0.8677, 0.7353, 0.7775], ["O", 0.5206, 0.5213, 0.9616], ["Ti", 0.6829, 0.5041, 0.9346], ["O", 0.8729, 0.0496, 0.7454], ["O", 0.352, 0.6676, 0.9623], ["O", 0.1399, 0.0957, 0.9086], ["O", 0.196, 0.8968, 0.8503], ["O", 0.617, 0.2243, 0.7457], ["O", 0.6165, 0.6117, 0.9087], ["O", 0.5244, 0.7191, 0.7889], ["Ti", 0.6058, 0.3459, 0.7766], ["O", 0.6563, 0.3192, 0.6847], ["O", 0.6639, 0.1497, 0.9111], ["Ti", 0.9456, 0.5024, 0.8176], ["O", 0.737, 0.7662, 0.7441], ["Ti", 0.4295, 0.6214, 0.8322], ["O", 0.8542, 0.6852, 0.6862], ["Ga", 0.001, 0.3278, 0.9433], ["O", 0.1574, 0.192, 0.7322], ["O", 0.8409, 0.5339, 0.9119], ["O", 0.157, 0.8288, 0.9612], ["O", 0.9881, 0.9711, 0.9593], ["O", 0.524, 0.8544, 0.7384], ["O", 0.337, 0.464, 0.7973], ["O", 0.463, 0.3659, 0.7445], ["O", 0.3648, 0.8978, 0.7993], ["O", 0.9235, 0.6806, 0.8163], ["Ga", 0.0522, 0.0798, 0.7669], ["O", 0.494, 0.9971, 0.6844], ["O", 0.1593, 0.653, 0.9128], ["O", 0.0284, 0.9004, 0.7673], ["O", 0.5268, 0.0211, 0.9612], ["O", 0.0278, 0.3636, 0.9017], ["Ga", 0.4787, 0.0528, 0.7736], ["O", 0.4725, 0.481, 0.8508], ["O", 0.3279, 0.6752, 0.6845], ["O", 0.5566, 0.0819, 0.8439], ["Ti", 0.9781, 0.183, 0.7145], ["Ti", 0.1153, 0.3696, 0.8125], ["O", 0.1663, 0.3473, 0.6852], ["Ti", 0.376, 0.9108, 0.8401], ["Ti", 0.4571, 0.4537, 0.8912], ["O", 0.9948, 0.4911, 0.9622], ["Ti", 0.3414, 0.3368, 0.7131], ["O", 0.5284, 0.3398, 0.9102], ["O", 0.3712, 0.0271, 0.9082], ["O", 0.8496, 0.1708, 0.6844], ["O", 0.3531, 0.1816, 0.6872], ["Ti", 0.7859, 0.8896, 0.8422], ["O", 0.8283, 0.0094, 0.9086], ["Ga", 0.8087, 0.8246, 0.7044], ["O", 0.6571, 0.3402, 0.9615], ["O", 0.6628, 0.8268, 0.6837], ["O", 0.1562, 0.3325, 0.9616], ["O", 0.8019, 0.8677, 0.7992], ["O", 0.1573, 0.8257, 0.6859], ["O", 0.3422, 0.148, 0.9605], ["O", 0.0888, 0.5159, 0.7935], ["O", 0.9732, 0.9936, 0.687], ["O", 0.0273, 0.3572, 0.7338], ["Ti", 0.0229, 0.7652, 0.86], ["O", 0.9093, 0.6326, 0.7463], ["O", 0.3414, 0.5299, 0.905], ["Ti", 0.4872, 0.6787, 0.9347], ["O", 0.2214, 0.4619, 0.8478], ["O", 0.4604, 0.2003, 0.795], ["O", 0.4712, 0.4734, 0.6842], ["O", 0.6598, 0.0464, 0.7871], ["O", 0.3333, 0.5061, 0.7342], ["Ti", 0.6755, 0.8888, 0.7675], ["O", 0.6435, 0.5418, 0.7832], ["Ti", 0.9646, 0.9574, 0.9141], ["Ti", 0.1796, 0.5092, 0.7157], ["O", 0.6054, 0.754, 0.8488], ["O", 0.0769, 0.1934, 0.7999], ["O", 0.9141, 0.8637, 0.8663], ["O", 0.0314, 0.589, 0.8575], ["Ti", 0.4741, 0.5415, 0.7685], ["O", 0.8003, 0.0626, 0.8439], ["O", 0.6555, 0.8337, 0.9611], ["O", 0.0389, 0.8145, 0.9082], ["O", 0.8363, 0.6497, 0.9622], ["Ti", 0.7284, 0.1627, 0.8244], ["O", 0.354, 0.7326, 0.8492], ["O", 0.01, 0.5198, 0.6859], ["O", 0.753, 0.3573, 0.8045], ["Ga", 0.5175, 0.1667, 0.7076], ["Ti", 0.5197, 0.1645, 0.9294], ["Ti", 0.0117, 0.6528, 0.9333], ["O", 0.1867, 0.6783, 0.7318], ["Ti", 0.6751, 0.0009, 0.9299], ["O", 0.374, 0.995, 0.7352], ["Ti", 0.3771, 0.841, 0.7162], ["Ti", 0.0171, 0.6697, 0.7111], ["O", 0.8385, 0.1695, 0.9613], ["Ti", 0.161, 0.5247, 0.8847], ["Ga", 0.2164, 0.9937, 0.9327]]}, "definitions": "The barrier for holes is the channel's valence edge less the insulator's, and that for electrons is the insulator's conduction edge less the channel's. By our own rule, the glass's valence edge passes over one filled level for every 20 anions, which in oxides usually puts it 0.2 to 0.7 eV under the highest, and with nitrogen can put it further. Its conduction edge passes over up to as many empty levels that are spread over fewer than ten atoms.", "run_times": ["r²SCAN and HSE06 on the channel's crystal (8 atoms): 8 s on 16 vCPUs (Intel Xeon).", "melt, quench and vibrations of the glass with PET-MAD, 6 runs (116 atoms): 2,723 to 2,980 s each on 4 vCPUs (AMD EPYC).", "r²SCAN relaxation of the glass in the DFT code, 6 runs (116 atoms): 163 to 1,344 s each on 16 vCPUs (AMD EPYC).", "levels of the glass in the DFT code, once with HSE06 and twice with dielectric-dependent PBE0, 6 runs (116 atoms): 419 to 991 s each on 16 vCPUs (AMD EPYC, Intel Xeon).", "melt and quench of the insulator on the channel with PET-MAD, 10 runs (267 atoms): 665 to 1,457 s each on 16 vCPUs (AMD EPYC, Intel Xeon).", "r²SCAN relaxation of the stack in the DFT code, 10 runs (363 atoms): 190 to 359 s each on 16 vCPUs (AMD EPYC, Intel Xeon)."]}